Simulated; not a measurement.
{"formula": "FrCoP", "space_group": "C2/m", "property": "one free layer's structure and bands, and the energy to peel it off the crystal", "method": {"name": "r²SCAN+rVV10", "program": "dft", "known_error": "Layers with moments or a Hubbard U are all but untested against measurement, and in our tests of r²SCAN+rVV10 on others its exfoliation energies lay within the wide scatter of measurements for three crystals and 35% under the one measurement for a fourth, and of gapless layers only graphene has been compared, whose work function it put 0.3 eV too low."}, "notes": ["The layer's values leave out spin–orbit coupling.", "The free layer keeps the order of spins that it has within the crystal, and no other was tried.", "r²SCAN can give a metal moments that the real one lacks, so the layer's may be false, and so may the bands that it has with them.", "The layer was relaxed with about 14 Å of vacuum between its images, keeping its symmetry, and wasn't tested for distortions or unstable vibrations. Its cell is converged to about 0.3% by its stress, with any steps made between relaxations in fixed cells.", "The space group and the ground state are the bulk crystal's, as are the sizes of the errors in the later notes, though their warnings about the method hold for the layer too.", "The remaining notes are on the crystal's structure and ground state.", "Nearly all the compounds of Fr from which the hull is built are copies of like elements' compounds, so a missing competing phase is likelier than usual.", "r²SCAN puts the magnetic metals Cr, Fe and Co too low in energy beside many of their compounds, so one that has been made can seem unstable, most of all where that element is among its competing phases."], "caution": "Some of these results are doubtful; see the notes after them.", "values": {"exfoliation_energy_meV_per_Å2": 14.9, "exfoliation_energy_meV_per_atom": 40, "layer_band_gap_eV": 0.0, "layer_states_at_fermi_level_per_eV_per_atom": 0.5, "layer_work_function_eV": 2.18, "layer_magnetic_order": "ferromagnetic", "layer_net_moment_μB_per_formula_unit": 0.09, "layer_thickness_between_outermost_nuclei_Å": 6.16, "layer_strain_when_freed_percent": {"least": -0.2, "greatest": 0.2}, "layer_spacing_in_the_crystal_Å": 11.45, "shortest_contact_between_layers_Å": 5.2}, "structure": {"free_layer": {"layer_group_in_its_standard_setting": "c2/m11", "cell": {"a": 4.057, "b": 4.057, "gamma": 101.3}, "columns": ["element", "x", "y", "height_Å", "moment_within_its_sphere_μB"], "atoms": [["Fr", 0.2938, 0.2938, -3.079, -0.01], ["Fr", 0.7062, 0.7062, 3.079, -0.01], ["Co", 0.2888, 0.7112, 0.0, 0.18], ["Co", 0.7112, 0.2888, 0.0, 0.18], ["P", 0.8036, 0.8036, -0.75, 0.0], ["P", 0.1964, 0.1964, 0.75, 0.0]], "relaxed_in": "r²SCAN+rVV10"}, "bulk_crystal": {"cell": {"a": 5.133, "b": 6.286, "c": 11.668, "beta": 101.17}, "sites": [["Fr", "4i", 0.0854, 0, 0.7271], ["Co", "4g", 0, 0.2113, 0], ["P", "4i", 0.3329, 0, 0.0646]], "relaxed_in": "r²SCAN+rVV10", "starting_structure": "a guess, made by putting other elements into a known structure and scaling its cell"}}, "ground_state": {"method": "r²SCAN+rVV10", "program": "dft", "energy_above_hull_meV_per_atom": 87, "magnetic_order": "ferromagnetic", "kind_of_order_is_decided_in_this_method": false}, "notes_on_the_results": {"notes": ["The shortest contact between the crystal's layers is Fr–Fr, which may be partly a chemical bond, unlike those in the van der Waals crystals of our tests.", "The remaining notes are on the crystal's structure and ground state.", "The crystal's relaxation began in space group P-1 with 6 atoms in the primitive cell, and ended within 0.03 Å of the higher symmetry of space group C2/m.", "Another structure of this formula, one built by analogy in space group P4/nmm, lies 68 meV per atom below the crystal.", "The magnetic order is undecided, since the lowest states are too close to rank with confidence. DFT often gives a metal weak moments that the real one lacks, so this one's may not be real."]}, "run_times": {"this_property": ["r²SCAN+rVV10 single point, 10 runs (6 atoms, spin-polarised): from 2.1 min to 6.3 min (both of those: 196 k-points, cell with vacuum) on 16 vCPUs (Intel Xeon), summing to 45 min.", "r²SCAN+rVV10 relaxation in a fixed cell, 4 runs (6 atoms, 196 k-points, spin-polarised, cell with vacuum, 4 steps): 2.8 to 5.1 min each on 16 vCPUs (Intel Xeon), summing to 15 min.", "r²SCAN+rVV10 single point with band energies (6 atoms, 196 k-points, bands at 210 k-points, spin-polarised, cell with vacuum): 2.7 min on 16 vCPUs (Intel Xeon).", "Together these used 17 vCPU-hours."]}}